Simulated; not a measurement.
{"formula": "ScZn2In", "space_group": "Ama2", "property": "plasma frequency and Fermi velocity", "method": {"name": "r²SCAN", "program": "The DFT code and BoltzTraP2 26.3.1", "known_error": "In our tests on 28 metals, its plasma frequencies missed the measured ones by 13% in the median and were mostly too high, most of all in the magnets Fe and FeSn, at 1.7 and 2.6 times the measured."}, "notes": ["BoltzTraP2 interpolated the bands from 237 irreducible k-points. The sums over the Fermi surface are at 300 K, without spin–orbit coupling. The plasma frequency is Drude's, unscreened. All electrons are taken to have one mean free path λ, which isn't calculated. Correlations that make electrons heavier are left out."], "values": {"plasma_frequency_eV": 4.66, "rms_fermi_velocity_1e5_m_per_s": 6.55, "resistivity_times_mean_free_path_1e-16_ohm_m2": 15.6, "lowest_plasma_frequency_eV": 3.87, "highest_plasma_frequency_eV": 5.45, "resistivity_times_mean_free_path_along_best_axis_1e-16_ohm_m2": 12.5, "resistivity_times_mean_free_path_along_worst_axis_1e-16_ohm_m2": 21.2}, "structure": {"cell": {"a": 4.439, "b": 10.085, "c": 6.587}, "sites": [["Sc", "4b", 0.25, 0.138, 0], ["Zn", "4b", 0.25, 0.1759, 0.4636], ["Zn", "4b", 0.25, 0.4114, 0.771], ["In", "4b", 0.25, 0.3992, 0.2028]], "relaxed_in": "r²SCAN", "starting_structure": "a calculated one from the Open Quantum Materials Database"}, "ground_state": {"method": "r²SCAN", "program": "dft", "energy_above_hull_meV_per_atom": 83, "magnetic_order": "none"}, "notes_on_the_results": {"notes": ["The plasma frequency is 5.45 eV along b, 4.53 along a and 3.87 along c, with a root mean square of 4.66. On their own k-mesh, these sums have 0.36 states per eV and atom at the Fermi level.", "The resistivity times λ is 12.5 × 10⁻¹⁶ Ω m² along b, 15.6 along a and 21.2 along c, with a harmonic mean of 15.6."]}, "run_times": {"this_property": ["r²SCAN single point with band energies (8 atoms, 288 k-points, bands at 105 k-points): 34 s on 4 vCPUs (Intel Xeon).", "r²SCAN single point with band energies, 2 runs (8 atoms, 288 k-points): 16 s (bands at 237 k-points) and 32 s (bands at 320 k-points) on 16 vCPUs (Intel Xeon).", "BoltzTraP2, band interpolation and Boltzmann transport, 2 runs (8 atoms, 5 bands): 8 s (237 irreducible k-points) and 9 s (105 irreducible k-points) on 4 vCPUs (AMD EPYC).", "Together these used 16 vCPU-minutes."]}}